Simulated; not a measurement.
{"what": "The passage of one Zn atom through monolayer h-BN with a single B vacancy.", "series": ["Metals through monolayer h-BN with a single B vacancy (the metal changes)", "Zn through openings in monolayer h-BN (the opening changes)"], "method": "Plane-wave PAW DFT in our DFT code, with a smooth cutoff about 510 eV, Gaussian smearing of 0.01 eV, a dipole correction and a search for lower electronic states at each minimum and top. Structures, and every value that names no other method, are from r²SCAN+rVV10 on Γ alone, at its own lattice constant. The values of HSE06+rVV10, rev-vdW-DF2, RPBE are single points at those structures, and not their own minima or saddles. HSE06's rVV10 has our DFT code's own fitted damping. RPBE has no dispersion. The periodic cell is neutral, with one guest, and the sheet free-standing, with no substrate, metal film or field. Energies are static, with no zero-point or thermal terms, and with collinear spin and no spin–orbit coupling.", "search": "The learned potential PET-MAD-S 1.6 proposed the structures: it dropped the atom on up to ten spots of each face (or of one, where they're alike) and put it at 16 random places in the sheet, all within 2.3 Å of the defect's middle, and relaxed 3 ways through, of which 1 had its minima relaxed in DFT. The minima and tops given here were then relaxed in r²SCAN+rVV10, with every atom free and the cell fixed, the tops by a climbing elastic band. The atom was also dropped into the widest channel in r²SCAN+rVV10 itself. The path is the lowest over all those hops, which may be joined through copies by symmetry. Hops that looked far lower than the highest weren't climbed. No path was tried on which the atom stays behind in place of one of the sheet's, so a lower route may exist.", "lab_check": "The barriers are unchecked, as we found no measured one for a metal's passage through a known opening. Against related measurements, mostly on supported sheets or bulk crystals, r²SCAN+rVV10 missed two of our marks. Taking a top under the free atom's energy plus 0.3 eV as passable, it gave 4 of 5 reported outcomes (3 of them inferred with DFT's help), but not the only one that was blocked, Au at bilayer silica. For K on graphene it gave a binding 46% (0.46 eV) stronger, and a height just over 7% lower, than those on graphite, against marks of 25% and 7%. It met our marks on 6 bond lengths in graphene's holes (1.2% off on average; 4 are EXAFS fits of N-doped carbon powders) and on adatoms' sites and magnetism (5 of 6 right, but not Co's site).", "known_errors": "The search can miss a lower path or minimum. A second one, with other random starts and twice the effort, moved 5 of 58 random cases' barriers by over 0.1 eV: one down by 0.4 eV (53%), and four up by 8 to 14%. Another learned potential led DFT to a barrier over 0.1 eV lower in 2 of 27 (by 4 to 5%), and to such a deeper minimum in 1 of 28 (by 7% of its binding). Cells about twice as large moved 10 barriers by 0.05 eV on average (1.5% of their mean, but 45% of the smallest), and their binding energies by up to 7%, though the cases that depend most on the k-mesh weren't among them. In 4 cases VASP, on the same structures, differed by up to 0.02 eV in the barrier (at most 8%) and up to 0.13 eV in the binding energy (29% of that one).", "definitions": "A minimum counts if the guest has pulled none of the sheet's atoms from its place and lies within 3.1 Å of the defect's axis, or else only where no other was found. A landing is the lowest such one that an atom dropped from that side relaxed into, which can lie within the sheet, or at which the proposed paths stopped at over 0.5 Å from the middle on that side, if the way from there has the same top. A barrier is the path's top over that landing, so it leaves out the energy to get away again afterwards. The binding energy is the free atom's and the empty sheet's, less that of the deepest minimum that counts, which needn't lie on the path. A height is over the sheet's middle plane, as that lies about the atom. The solid metal is hcp Zn.", "empty_sheet": {"cell": "N36B35", "unstrained_lattice_constant_A": 2.499, "faces_are_alike": true, "widest_straight_channel_radius_to_the_nuclei_A": 1.56, "buckling_A": 0.51, "cell_moment_muB": {"r²SCAN+rVV10": 1.0, "HSE06+rVV10": 1.0, "rev-vdW-DF2": 1.0, "RPBE": 1.0}, "highest_filled_and_lowest_empty_level_from_the_upper_vacuum_eV": {"r²SCAN+rVV10": [-6.07, -4.8], "HSE06+rVV10": [-6.62, -4.47]}, "about": "This is the lowest form that was found from starts near the plain cut. One whose atoms have hopped to other sites could be lower.", "largest_move_as_the_opening_relaxed_A": 0.3}, "free_atom_moment_muB": {"r²SCAN+rVV10": 0.0, "HSE06+rVV10": 0.0, "rev-vdW-DF2": 0.0, "RPBE": 0.0}, "outcome": "In r²SCAN+rVV10 the opening holds the atom 4.7 eV more tightly than the perfect sheet does, so getting away costs more than passing.", "energies": {"barrier_from_above_eV": {"r²SCAN+rVV10": 0.6, "HSE06+rVV10": 0.65, "rev-vdW-DF2": 0.73, "RPBE": 0.82}, "binding_energy_eV": {"r²SCAN+rVV10": 4.88, "HSE06+rVV10": 4.79, "rev-vdW-DF2": 4.54, "RPBE": 4.01}, "top_over_the_free_atom_eV": {"r²SCAN+rVV10": -4.28, "HSE06+rVV10": -4.14, "rev-vdW-DF2": -3.81, "RPBE": -3.19}, "deepest_minimum_over_the_solid_metal_eV": {"r²SCAN+rVV10": -3.19}, "top_over_the_solid_metal_eV": {"r²SCAN+rVV10": -2.6}, "deepest_minimum_over_an_adatom_on_the_perfect_sheet_eV": {"r²SCAN+rVV10": -4.74, "HSE06+rVV10": -4.65, "rev-vdW-DF2": -4.42, "RPBE": -4.11}, "top_over_an_adatom_on_the_perfect_sheet_eV": {"r²SCAN+rVV10": -4.14, "HSE06+rVV10": -4.0, "rev-vdW-DF2": -3.69, "RPBE": -3.29}}, "agreement": {"barrier_from_above": "The 4 functionals span 0.22 eV (37% of r²SCAN+rVV10's value), and agree on the sign.", "binding_energy": "The 4 functionals span 0.87 eV (18% of r²SCAN+rVV10's value), and agree on the sign.", "top_over_the_free_atom": "The 4 functionals span 1.09 eV (25% of r²SCAN+rVV10's value), and agree on the sign."}, "rates": {"about": "log₁₀ of the passages a second of an atom at the upper landing, by Arrhenius's law with an assumed, and not calculated, attempt frequency of 10¹³ per second. It leaves out getting away on the far side, and the atom's leaving by easier ways.", "at_100_C": {"r²SCAN+rVV10": 4.9, "HSE06+rVV10": 4.2, "rev-vdW-DF2": 3.1, "RPBE": 1.9, "spread_in_decades": 3.0}, "at_400_C": {"r²SCAN+rVV10": 8.5, "HSE06+rVV10": 8.1, "rev-vdW-DF2": 7.5, "RPBE": 6.9, "spread_in_decades": 1.6}}, "landing_from_above": {"height_A": 0.99, "nearest_neighbours_A": {"N": [1.82, 1.83, 1.84]}, "guest_hirshfeld_moment_muB": 0.11, "guest_bader_charge_e": 1.18, "largest_move_of_a_sheet_atom_A": 1.28, "cell_moment_muB": {"r²SCAN+rVV10": 1.0, "HSE06+rVV10": 1.0, "rev-vdW-DF2": 1.0, "RPBE": 1.0}, "highest_filled_and_lowest_empty_level_from_the_upper_vacuum_eV": {"r²SCAN+rVV10": [-5.58, -5.32], "HSE06+rVV10": [-6.13, -5.25]}}, "top_of_the_path": {"height_A": 0.0, "nearest_neighbours_A": {"N": [1.77, 1.77, 1.82]}, "guest_hirshfeld_moment_muB": 0.19, "guest_bader_charge_e": 1.2, "largest_move_of_a_sheet_atom_A": 0.57, "cell_moment_muB": {"r²SCAN+rVV10": 1.0, "HSE06+rVV10": 1.0, "rev-vdW-DF2": 1.0, "RPBE": 1.0}, "highest_filled_and_lowest_empty_level_from_the_upper_vacuum_eV": {"r²SCAN+rVV10": [-6.08, -5.62], "HSE06+rVV10": [-6.63, -5.53]}, "energy_of_bending_the_sheet_alone_eV": 0.63}, "path": {"about": "From above to below, in r²SCAN+rVV10. Energies count from the landing from above, and the images' include the smearing's entropy.", "steps": [{"minimum_eV": 0.0, "height_A": 0.99, "nearest_neighbours_A": {"N": [1.82, 1.83, 1.84]}}, {"hop": "climbed", "top_eV": 0.6, "images_height_A": [0.99, 0.91, 0.0, -0.89, -0.99], "images_eV": [0.0, 0.13, 0.6, 0.17, 0.0], "images_cell_moment_muB": [1.0, 1.0, 1.0, 1.0, 1.0]}, {"minimum_eV": 0.0, "height_A": -0.99, "nearest_neighbours_A": {"N": [1.82, 1.83, 1.84]}}], "crosses_this_far_from_the_axis_A": 0.2}, "structures": {"about": "Cartesian positions in Å, from r²SCAN+rVV10, of the guest and of 24 of the sheet's atoms about its way.", "cell": [[14.996, 0.0, 0.0], [-7.498, 12.987, 0.0], [0.0, 0.0, 14.0]], "empty": ["N 1.34 -0.78 0.00", "B -1.26 2.16 0.10", "N 0.02 1.59 0.26", "N -1.25 3.62 0.09", "B 1.22 -2.18 0.00", "N 2.50 -2.89 0.01", "B 2.50 0.03 0.00", "N 3.75 -0.72 -0.01", "B 1.28 2.18 0.10", "N 2.52 1.46 0.01", "B 0.00 4.34 0.08", "N 1.26 3.63 0.08", "B 3.74 -2.16 0.00", "B 3.76 2.18 0.00", "N -3.76 -0.73 -0.09", "B -3.75 -2.17 -0.08", "N -2.51 -2.91 -0.08", "B -2.50 0.01 -0.10", "N -1.37 -0.81 -0.26", "B -3.75 2.16 0.00", "N -2.50 1.44 0.00", "B 0.00 -4.35 0.00", "B -1.25 -2.20 -0.10", "N -0.01 -2.91 -0.02"], "landing_from_above": ["Zn -0.01 0.00 1.46", "N 1.46 -0.81 0.70", "B -1.25 2.21 0.42", "N 0.04 1.69 0.77", "N -1.25 3.62 0.10", "B 1.27 -2.20 0.38", "N 2.51 -2.90 0.09", "B 2.56 0.01 0.30", "N 3.78 -0.72 0.03", "B 1.28 2.24 0.33", "N 2.51 1.46 0.22", "B 0.00 4.34 -0.02", "N 1.27 3.64 0.01", "B 3.75 -2.17 -0.01", "B 3.76 2.17 0.00", "N -3.78 -0.73 0.09", "B -3.77 -2.18 -0.02", "N -2.53 -2.91 0.07", "B -2.57 -0.06 0.53", "N -1.53 -0.90 1.01", "B -3.73 2.15 0.15", "N -2.49 1.42 0.43", "B -0.01 -4.31 0.12", "B -1.34 -2.21 0.51", "N -0.02 -2.88 0.38"], "top_of_the_path": ["Zn -0.14 0.07 0.07", "N 1.40 -0.85 0.33", "B -1.26 2.22 0.34", "N -0.01 1.68 0.81", "N -1.26 3.65 0.20", "B 1.26 -2.21 -0.05", "N 2.52 -2.91 -0.07", "B 2.54 0.00 0.37", "N 3.78 -0.73 0.21", "B 1.26 2.25 0.58", "N 2.50 1.45 0.47", "B 0.00 4.36 0.24", "N 1.27 3.67 0.36", "B 3.76 -2.17 0.05", "B 3.75 2.17 0.31", "N -3.79 -0.74 -0.25", "B -3.77 -2.18 -0.29", "N -2.54 -2.93 -0.37", "B -2.54 -0.02 -0.35", "N -1.42 -0.82 -0.76", "B -3.73 2.15 -0.02", "N -2.46 1.42 0.00", "B 0.00 -4.33 -0.25", "B -1.31 -2.21 -0.51", "N -0.01 -2.88 -0.31"]}, "run_times": ["relaxation with r²SCAN+rVV10 in our DFT code (2 atoms): 4 s on 8 vCPUs (AMD EPYC).", "starting structures, relaxed by the learned potential PET-MAD-S 1.6 (71 atoms): 75 s on 4 vCPUs (AMD EPYC).", "r²SCAN+rVV10 relaxations in our DFT code, with searches for lower electronic states, 17 runs (71 to 72 atoms): 71 to 554 s each on 16 vCPUs (AMD EPYC, Intel Xeon).", "a search for resting places and paths, by the learned potential PET-MAD-S 1.6 (72 atoms): 324 s on 8 vCPUs (AMD EPYC).", "r²SCAN+rVV10 climbing elastic band in our DFT code, with a search for lower electronic states at its top, 2 runs (72 atoms): 440 to 507 s each on 16 vCPUs (AMD EPYC).", "single points in our DFT code, with searches for lower electronic states, by r²SCAN+rVV10, rev-vdW-DF2, RPBE, 4 runs (1 to 72 atoms): 21 to 156 s each on 16 vCPUs (AMD EPYC).", "HSE06+rVV10 single point in our DFT code, started from r²SCAN+rVV10's, with searches for lower electronic states, 4 runs (1 to 72 atoms): 18 to 27 s each on one H200.", "single points in our DFT code, with searches for lower electronic states, by r²SCAN+rVV10 (71 atoms): 48 s on 16 vCPUs (AMD EPYC).", "r²SCAN+rVV10 relaxation of the solid metal in our DFT code (2 atoms): 8 s on 8 vCPUs (AMD EPYC)."]}